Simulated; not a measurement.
{"formula": "HgCdSeS", "space_group": "R3m", "property": "point defect", "of": {"defect": "S vacancy"}, "method": {"name": "HSE06 supercell at one k-point, with the atoms held where r²SCAN+rVV10 left them after a search in PBEsol, and corrected for its size", "program": "VASP 6.6.1, with our DFT code for the band gap and the permittivities, and pydefect 0.10.1 for the correction", "known_error": "Seven anion vacancies' levels were 0.5 eV from measured ones on average."}, "notes": ["Charges from +2 to 0 were calculated, in a supercell of 48 atoms whose images lie 11.2 Å apart. There, at one mean-value k-point, away from Γ, VASP relaxed eight defect structures with PBEsol, and then, with r²SCAN+rVV10, the best at each charge that the defect held. A relaxation stops, often at its first step in the second functional, once it is predicted to gain under 4 meV more in the first or 8 meV in the second, and that gain is counted. One that runs out of steps may have up to 50 meV left. The size correction (after Kumagai and Oba) uses a static permittivity of 13.1 to 15.6 by axis, from our DFT code's perturbation theory with r²SCAN. That functional gives this crystal a direct gap of only 0.21 eV, so the permittivity is a rough one, from a coarse k-mesh that avoids the points of high symmetry.", "Only the nearest neighbours are listed, so longer bonds may be left out.", "The remaining notes are on the crystal's structure and ground state.", "The ground state's two gaps alone don't show whether spin–orbit coupling has inverted the bands."], "caution": "Some of these results are doubtful; see the notes after them.", "values": {"host_band_gap_eV": 0.69, "stable_charges": [2, 0], "further_charges_may_be_stable": true, "transition_levels": [{"charges": "+2/0", "above_valence_band_eV": 0.65, "below_conduction_band_eV": 0.04}]}, "structure": {"cell": {"a": 4.239, "c": 20.782}, "sites": [["Hg", "3a", 0, 0, 0], ["Cd", "3a", 0, 0, 0.4917], ["Se", "3a", 0, 0, 0.6192], ["S", "3a", 0, 0, 0.1227]], "relaxed_in": "r²SCAN+rVV10", "starting_structure": "a calculated one from the Alexandria database"}, "ground_state": {"method": "r²SCAN+rVV10", "program": "our DFT code", "energy_above_hull_meV_per_atom": 37, "magnetic_order": "none"}, "notes_on_the_results": {"notes": ["VASP then ran HSE06 on two of the defect's structures and on the perfect cell, with the atoms held. Those are the states that were stable in r²SCAN or might become so, and the hybrid hasn't tested any other charge. The valence-band top is the perfect cell's highest level, moved by r²SCAN's step from its k-point to the true top, and the gap of 0.7 eV is HSE06's by our DFT code. These values leave out spin–orbit coupling, which narrows the ground state's gap by 0.08 eV.", "As the Fermi level rises through the gap, the defect's charge goes from +2 to 0. (+2/0) lies 0.65 eV above the valence-band top and 0.04 eV below the conduction-band bottom. It takes more than one electron at once, but there the charge +1 lies 0.02 eV higher by a hydrogen-like estimate, so near that a negative U isn't shown. No negative state was found to be stable in the gap.", "Counting from the valence-band top, the study from r²SCAN+rVV10's energies, in the same gap, has (+2/0) at 0.29 eV.", "At a charge of +2, its nearest Hg (at first 2.55 Å away) moves about 0.75 Å outwards, and its 3 nearest Cd (at first 2.56 Å away) move about 0.7 Å outwards. At a charge of 0, one Hg atom nearby moves 1.6 Å towards the site, and then has 3 Cd at 2.95 to 3.25 Å and 3 Se at 3.13 to 3.20 Å.", "No run was made at a negative charge, since the search stops where PBEsol shows no level of the defect's own for more electrons, so such a state isn't ruled out.", "The study in r²SCAN has these doubts, which the hybrid hasn't tested. With the Fermi level at the valence-band top, Se on S's site and a distant vacancy of Se together cost 0.6 eV less, so there this vacancy may turn into such a pair.", "The remaining notes are on the crystal's structure and ground state.", "In r²SCAN+rVV10, a gap as narrow as this crystal's is often half the real one, or less."]}, "run_times": {"this_property": ["Our DFT code, r²SCAN single point, 2 runs (4 atoms): 6 s (108 k-points) and 12 s (392 k-points) on 4 vCPUs (AMD EPYC).", "Our DFT code, r²SCAN single point with band energies, 4 runs (4 atoms, 242 k-points): from 7 s (bands at 12 k-points) to 20 s (bands at 150 k-points) on 4 vCPUs (AMD EPYC), summing to 45 s.", "Our DFT code, HSE06 single point with band energies, 2 runs (4 atoms, 196 k-points): 29 s (bands at 1 k-point) and 58 s (bands at 3 k-points) on 16 vCPUs (AMD EPYC).", "Our DFT code, r²SCAN single point with band energies (4 atoms, 196 k-points, bands at 4 k-points): 8 s on 4 vCPUs (Intel Xeon Platinum 8488C).", "Our DFT code, r²SCAN DFPT permittivity and Born charges with their ground state (4 atoms, 108 k-points): 4.6 min on 4 vCPUs (Intel Xeon Platinum 8259CL).", "Our DFT code, r²SCAN DFPT Γ-point phonons with their ground state (4 atoms, 108 k-points): 3.9 min on 4 vCPUs (Intel Xeon 6975P-C).", "pydefect, finite-size charge corrections, 7 runs: 2 to 3 s each on 4 vCPUs, summing to 18 s.", "Its runs, timed or not, include those on the perfect crystal, and the semilocal search for the defect's structures."]}}